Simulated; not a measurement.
{"formula": "V3FePt12", "space_group": "P4/mmm", "property": "plasma frequency and Fermi velocity", "method": {"name": "r²SCAN", "program": "The DFT code and BoltzTraP2 26.3.1", "known_error": "In our tests on 28 metals, its plasma frequencies missed the measured ones by 13% in the median and were mostly too high, most of all in the magnets Fe and FeSn, at 1.7 and 2.6 times the measured."}, "notes": ["BoltzTraP2 interpolated the bands from 3876 irreducible k-points. The sums over the Fermi surface are at 300 K, without spin–orbit coupling. The plasma frequency is Drude's, unscreened. All electrons are taken to have one mean free path λ, which isn't calculated. Correlations that make electrons heavier are left out.", "These are the figures of the magnetic order that is given, and can change much with that order.", "The remaining notes are on the crystal's structure and ground state.", "r²SCAN can give a metal moments that are too large, or that the real one lacks, and can choose the wrong order."], "structure": {"cell": {"a": 3.896, "c": 15.575}, "sites": [["V", "1a", 0, 0, 0], ["V", "2g", 0, 0, 0.2511], ["Fe", "1b", 0, 0, 0.5], ["Pt", "1c", 0.5, 0.5, 0], ["Pt", "1d", 0.5, 0.5, 0.5], ["Pt", "2h", 0.5, 0.5, 0.2502], ["Pt", "4i", 0, 0.5, 0.1252], ["Pt", "4i", 0, 0.5, 0.3751]], "relaxed_in": "r²SCAN", "starting_structure": "a calculated one from the Alexandria database"}, "values": {"plasma_frequency_eV": 3.35, "rms_fermi_velocity_1e5_m_per_s": 2.58, "resistivity_times_mean_free_path_1e-16_ohm_m2": 13.2, "lowest_plasma_frequency_eV": 2.43, "highest_plasma_frequency_eV": 3.73, "resistivity_times_mean_free_path_along_best_axis_1e-16_ohm_m2": 10.8, "resistivity_times_mean_free_path_along_worst_axis_1e-16_ohm_m2": 23.7, "spin_polarisation_of_current_percent": 9}, "ground_state": {"method": "r²SCAN", "program": "dft", "energy_above_hull_meV_per_atom": 0, "magnetic_order": "ferromagnetic"}, "notes_on_the_results": {"notes": ["The plasma frequency is 3.73 eV in the ab plane and 2.43 along c, with a root mean square of 3.35.", "The resistivity times λ is 10.8 × 10⁻¹⁶ Ω m² in the ab plane and 23.7 along c, with a harmonic mean of 13.2.", "The mean plasma frequency is 2.47 eV for the majority spin and 2.27 eV for the minority spin, which add in squares. In these sums the two spins have 0.68 and 0.28 states per eV and atom, with root-mean-square velocities of 2.25 and 3.24 × 10⁵ m/s. With one relaxation time, the current's spin polarisation is 9%, in favour of the majority spin."]}, "run_times": {"this_property": ["r²SCAN single point with band energies, 36 runs (16 atoms, 864 k-points, spin-polarised): from 37 s (bands at 98 k-points) to 2.8 min (bands at 200 k-points) on 16 vCPUs, summing to 43 min.", "BoltzTraP2, band interpolation and Boltzmann transport, 5 runs (16 atoms): from 5 s (35 bands, 44 irreducible k-points) to 28 s (35 bands, 1,467 irreducible k-points) on 4 vCPUs (Intel Xeon), summing to 58 s.", "BoltzTraP2, band interpolation and Boltzmann transport (16 atoms, 35 bands, 3,876 irreducible k-points): 93 s on 32 vCPUs (AMD EPYC).", "Together these used 12 vCPU-hours."]}}